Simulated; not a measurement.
{"formula": "Sn2Ta2O7", "space_group": "Fd-3m", "property": "relaxed structure and ground state", "method": {"name": "vdW-DF2", "program": "VASP 6.6.1", "in_general": "The crystal is relaxed with density functional theory in VASP, a plane-wave PAW code, using vdW-DF2, a nonlocal van der Waals functional, with spin. DFT starts from a learned potential's guess (PET-MAD or PET-OMat) where that lies near the starting structure, and from the starting structure too where the guess goes far. A few collinear magnetic orders are tried wherever a moment survives, and the relaxation keeps the starting symmetry unless such an order lowers it. All this is at 0 K, for perfectly ordered crystals, without zero-point energy, spin–orbit coupling or a Hubbard U. VASP gives the energies, forces and stresses, and our own optimiser moves the atoms and the cell, with the stress corrected for the finite cutoff."}, "values": {"volume_Å3_per_atom": 14.69, "density_g_per_cm3": 7.31, "formation_energy_eV_per_atom": -2.559, "band_gap_eV": 1.6, "least_direct_gap_eV": 1.73, "magnetic_order": "none"}, "structure": {"origin_choice": 2, "cell": {"a": 10.893}, "sites": [["Sn", "16c", 0, 0, 0], ["Ta", "16d", 0.5, 0.5, 0.5], ["O", "8a", 0.125, 0.125, 0.125], ["O", "48f", 0.439, 0.125, 0.125]], "relaxed_in": "vdW-DF2", "starting_structure": "a calculated one from the Materials Project", "before_relaxation": {"space_group": "Fd-3m", "origin_choice": 2, "cell": {"a": 10.729}, "sites": [["Sn", "16c", 0, 0, 0], ["Ta", "16d", 0.5, 0.5, 0.5], ["O", "8a", 0.125, 0.125, 0.125], ["O", "48f", 0.438, 0.125, 0.125]]}}, "notes_on_the_results": {"notes": ["Relaxed Sn₂Ta₂O₇: space group Fd-3m, 22 atoms in the primitive cell, 14.69 Å³ per atom, 7.31 g/cm³", "Neighbours: Sn has 8 O (2 at 2.36 and 6 at 2.82 Å, the nearest two 180° apart). Ta has 6 O at 2.04 Å [TaO₆ octahedron]. O1 has 4 Sn at 2.36 Å. O2 has 2 Ta at 2.04 Å (142° apart) and 2 Sn at 2.82 Å. The shortest Sn–Sn distance is 3.85 Å, Sn–Ta 3.85 Å and Ta–Ta 3.85 Å.", "Formation energy: −2.559 eV per atom, from grey Sn (space group Fd-3m), bcc Ta (space group Im-3m) and O₂ molecules.", "Magnetism: no moments survive from a start with parallel spins.", "Band gap (vdW-DF2): 1.60 eV, indirect, from L to Γ. The least direct gap is 1.73 eV, at L."]}, "run_times": {"this_calculation": ["VASP, vdW-DF2 single point, 2 runs (22 atoms): 66 s (16 k-points, spin-polarised, light settings) and 89 s (4×4×4 k-mesh) on 32 vCPUs (Intel Xeon).", "The learned potential PET-OMat, finite-difference Hessian to precondition DFT's relaxation (22 atoms): 17 s on 4 vCPUs (Intel Xeon).", "VASP, vdW-DF2 relaxation (22 atoms, 16 k-points, 4 steps): 2.9 min on 32 vCPUs (Intel Xeon).", "VASP, vdW-DF2 single point with band energies (22 atoms, 3×3×3 k-mesh, bands at 28 k-points): 12 min on 32 vCPUs (Intel Xeon).", "Together these used 9.1 vCPU-hours."]}}